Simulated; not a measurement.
{"formula": "CaPt4P6", "space_group": "C2/c", "property": "relaxed structure and formation energy", "method": {"name": "r²SCAN", "program": "our DFT code", "known_error": "On compounds other than oxides and halides in our tests, it missed measured formation enthalpies by 0.06 eV per atom and volumes by 1.6% on average. Its competing phases and elements may have used any of our builds. Put on one zero, their energies agreed within 0.13 meV per atom in nine of ten, but about one magnetic run in fifty ended in another state."}, "notes": ["A learned potential took the relaxation's first steps, and DFT finished it. No distortion of lower symmetry was looked for, except any that an order of spins or orbitals brings, so the crystal may be unstable against one.", "The values with spin–orbit coupling rest on a further run, with no atom moved. All the others leave it out. In our tests on six compounds, our DFT code and VASP differed by 0.01 eV per atom on average in the coupling's effect on the formation energy.", "The hull is built from a list of measured and predicted phases of these elements, in the same method. Most of those were relaxed by a learned potential and then loosely by DFT, which in a few left the potential's cell as it was.", "In our tests the cohesive energies of 22 transition metals missed by 0.4 eV per atom on average, and a compound carries its elements' errors in proportion.", "A label such as Pt1 counts that element's sites, in the structure's order.", "The formation energy is relative to fcc Ca, fcc Pt and black P (measured enthalpies usually start from red P or else from white P, which lies higher).", "Our list of phases has no other structure of this formula, so none was compared."], "caution": "Some of these results are doubtful; see the notes after them.", "values": {"formation_energy_eV_per_atom": -0.937, "energy_above_hull_meV_per_atom": 0, "cohesive_energy_eV_per_atom": 5.04, "band_gap_eV": 0.41, "gap_is_direct": false, "least_direct_gap_eV": 0.64, "density_g_per_cm3": 8.89, "volume_Å3_per_atom": 17.08, "magnetic_order": "none", "formation_energy_with_spin_orbit_eV_per_atom": -0.922, "band_gap_with_spin_orbit_eV": 0.47, "least_direct_gap_with_spin_orbit_eV": 0.66, "dimensions_of_bonding": 3, "is_polar": false, "nearest_neighbours_Å": {"P–P": 2.18, "Pt–P": 2.35, "Ca–Pt": 2.8}, "neighbours": {"Ca": "6 Pt (2 at 2.80, 2 at 2.96 and 2 at 3.00 Å) and 2 P at 3.30 Å [4 more P at 3.57 to 3.60 Å]", "Pt1 and Pt3": "4 P at 2.35 to 2.42 Å and 2 Ca at 2.80 to 3.00 Å [PtP₄ square]", "Pt2": "6 P at 2.40 Å [PtP₆ octahedron, angles 84 to 96°]", "P1": "1 P at 2.22 Å, 3 Pt (1 at 2.39, 1 at 2.40 and 1 at 2.42 Å) and 1 Ca at 3.30 Å", "P2 and P3": "1 P at 2.18 to 2.20 Å and 3 Pt at 2.35 to 2.41 Å"}, "shortest_distances_of_other_pairs_Å": {"Pt–Pt": 3.57}, "lowest_mixture_of_other_formulas": [{"formula": "PtP2", "space_group": "Pa-3", "share_of_atoms": 0.682, "formation_energy_eV_per_atom": -0.794, "structure_is_from": "the Materials Project"}, {"formula": "CaPtP", "space_group": "Pmc2_1", "share_of_atoms": 0.204, "formation_energy_eV_per_atom": -1.29, "structure_is_from": "the Materials Project"}, {"formula": "CaPt3P", "space_group": "P4/nmm", "share_of_atoms": 0.114, "formation_energy_eV_per_atom": -0.967, "structure_is_by_analogy": true}], "energy_above_that_mixture_meV_per_atom": -21}, "structure": {"cell": {"a": 8.194, "b": 7.996, "c": 11.469, "beta": 90.79}, "sites": [["Ca", "4e", 0, 0.0905, 0.25], ["Pt", "4a", 0, 0, 0], ["Pt", "4b", 0, 0.5, 0], ["Pt", "8f", 0.218, 0.2113, 0.7502], ["P", "8f", 0.1103, 0.4816, 0.6948], ["P", "8f", 0.1374, 0.2465, 0.9483], ["P", "8f", 0.2482, 0.3638, 0.4461]], "relaxed_in": "r²SCAN", "before_relaxation": {"source": "a guess, made by putting other elements into another crystal's structure, and relaxing or resizing it with learned potentials", "space_group": "C2/c", "cell": {"a": 8.261, "b": 8.019, "c": 11.48, "beta": 90.61}, "sites": [["Ca", "4e", 0, 0.1041, 0.25], ["Pt", "4a", 0, 0, 0], ["Pt", "4b", 0, 0.5, 0], ["Pt", "8f", 0.2154, 0.2076, 0.7502], ["P", "8f", 0.1102, 0.4799, 0.6947], ["P", "8f", 0.1365, 0.2465, 0.949], ["P", "8f", 0.2489, 0.3663, 0.4474]]}}, "notes_on_the_results": {"notes": ["With a gap as narrow as this crystal's, r²SCAN can put the wrong valley lowest, as it does in Ge.", "Through their 4 P, Pt1 and Pt3 each share corners with 8 Pt (Pt–P–Pt 104 to 118°). Through its 6 P, Pt2 shares corners with 12 Pt (Pt–P–Pt 114 to 118°). That count leaves out Ca.", "No moments survive from a start with parallel spins.", "The band gap is indirect, from a point near k = (0.4, 0.4, 0) to a point near k = (0.5, 0, 0). The least direct gap lies at a point near k = (0.62, 0, −0.06). Here k is in the reciprocal axes of the conventional cell.", "In r²SCAN, a gap as narrow as this crystal's is often half the real one, or less."]}, "run_times": {"relaxation_and_ground_state": ["The learned potential PET-MAD, first guess at the structure, which DFT may not use (22 atoms): 17 s on 4 vCPUs (AMD EPYC).", "Our DFT code, r²SCAN single point, 2 runs (22 atoms): 17 s (36 k-points) and 29 s (30 k-points, spin-polarised) on 4 vCPUs (AMD EPYC).", "Our DFT code, r²SCAN single point, 2 runs (22 atoms): 15 s (100 k-points) and 16 s (128 k-points) on 16 vCPUs (AMD EPYC).", "Our DFT code, r²SCAN relaxation (22 atoms, 50 k-points, 7 steps): 23 s on 16 vCPUs (Intel Xeon).", "Our DFT code, r²SCAN single point with band energies, 3 runs (22 atoms, 72 k-points): from 7 s (bands at 10 k-points) to 25 s (bands at 106 k-points) on 16 vCPUs (AMD EPYC), summing to 51 s.", "Our DFT code, r²SCAN+SOC single point with band energies (22 atoms, 36 k-points, bands at 15 k-points): 26 s on 16 vCPUs (AMD EPYC).", "Together these used 39 vCPU-minutes."]}}